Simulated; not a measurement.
{"formula": "Na2MnSn2S6", "space_group": "C2/m", "property": "magnetic ordering temperature, exchange couplings and magnons", "method": {"name": "r²SCAN fit to collinear orders' energies, with a classical Monte Carlo", "program": "The DFT code and UppASD 6.0.2", "known_error": "On insulators in our tests, it came within a quarter of the measured ordering temperature for 8 of 17, and was mostly too high."}, "notes": ["These values belong to the calculated collinear order, which may well not be the real one, and another order would have others.", "The couplings are from the energies of collinear orders, with the relaxed crystal held. 10 runs were made, in cells of up to 22 atoms. The k-meshes have 45 to 48 points.", "They are fitted to E = −Σ J e·e over pairs of unit vectors, so a positive J favours parallel spins. There are 5 couplings, out to 8.8 Å, which take in those of longer bonds. They have as many terms as there are energies, so nothing tests the fit.", "The model leaves out anisotropy, which can hold a collinear order against a small gain.", "The Curie–Weiss temperature is much rougher than an ordering temperature, and can have the wrong sign where couplings compete.", "A coupling's neighbours are the number of such pairs that an atom of its first site has, on average.", "With the same couplings, quantum spins S would have mean-field and Curie–Weiss temperatures (S + 1)/S times as large as these classical ones.", "For Cr, Mn, Fe and Ni, r²SCAN's couplings are about 1.2 to 2.2 times too strong (judging by Alaei et al., arXiv:2504.15764). Classical spins order too low, which partly hides that in the temperature.", "The values leave out spin–orbit coupling.", "The remaining notes are on the crystal's structure and ground state.", "r²SCAN can choose the wrong magnetic order, or give one to a crystal that really has none."], "caution": "Some of these results are doubtful; see the notes after them.", "values": {"neel_temperature_K": null, "mean_field_temperature_K": null, "curie_weiss_temperature_K": -22, "model_keeps_the_order": false, "magnon_bandwidth_meV": null, "mean_spins_with_what_they_induce_μB": {"Mn": 5.0}, "chief_couplings": [{"pair": "Mn–Mn", "distance_Å": 6.45, "neighbours": 2, "spins": "opposed", "J_meV": -1.1}, {"pair": "Mn–Mn", "distance_Å": 6.45, "neighbours": 4, "spins": "half opposed", "J_meV": -0.79}, {"pair": "Mn–Mn", "distance_Å": 7.1, "neighbours": 2, "spins": "parallel", "J_meV": 0.0}, {"pair": "Mn–Mn", "distance_Å": 8.01, "neighbours": 2, "spins": "opposed", "J_meV": -0.11}, {"pair": "Mn–Mn", "distance_Å": 8.84, "neighbours": 4, "spins": "half opposed", "J_meV": -0.04}]}, "structure": {"cell": {"a": 6.448, "b": 11.168, "c": 7.104, "beta": 107.74}, "sites": [["Na", "4g", 0, 0.1646, 0], ["Mn", "2c", 0, 0, 0.5], ["Sn", "4h", 0, 0.332, 0.5], ["S", "4i", 0.2668, 0, 0.2925], ["S", "8j", 0.2395, 0.171, 0.7141]], "relaxed_in": "r²SCAN", "starting_structure": "a calculated one from the Alexandria database"}, "ground_state": {"method": "r²SCAN", "program": "dft", "energy_above_hull_meV_per_atom": 0, "magnetic_order": "antiferromagnetic"}, "notes_on_the_results": {"notes": ["All of one atom's couplings add up to: Mn +2.42 meV. In such a sum each counts as positive where it favours this order. In the model, parallel spins lie 4.1 meV per spin above this order, with the structure held.", "Cooled in UppASD, the model ends in a spiral or canted state, 0.29 meV per spin below this order. That gain is 19.1% of the cooled state's energy. In that state the Mn–Mn pairs at 6.45 Å that are parallel in this order have a mean cosine of −0.35, and the Mn–Mn pairs at 6.45 Å that are opposed in this order have a mean cosine of −0.54.", "In a classical Monte Carlo (UppASD) the cooled state orders at 5.1 K, against 11 K in mean field. Since that state isn't the collinear order that was calculated, neither of its temperatures is given as a value.", "The remaining notes are on the crystal's structure and ground state.", "Without a U, the gap in r²SCAN of a compound with moments on an open d shell can be several times too narrow."]}, "run_times": {"this_property": ["r²SCAN single point, 10 runs (22 atoms, spin-polarised): from 16 s (48 k-points) to 47 s (45 k-points) on 16 vCPUs (Intel Xeon), summing to 4.6 min.", "UppASD, classical Heisenberg Monte Carlo temperature scan with the model's ground state (2 spins and 14 couplings per cell, supercells of some thousands of spins): 58 s on 16 vCPUs (AMD EPYC).", "Together these used 89 vCPU-minutes."]}}